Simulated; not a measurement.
{"formula": "CsBaSb", "space_group": "P4/nmm", "property": "refractive index and optical absorption", "method": {"name": "r²SCAN+rVV10 by independent particles, moved to HSE06's gap, without excitons, local fields, phonons or spin–orbit coupling", "program": "dft", "known_error": "In our tests on 54 crystals with direct gaps over 1.2 eV, it missed the refractive index measured below the gap by 3% on average, while Abbe numbers were about a quarter too high, and absorption near the edge was often only half the measured."}, "notes": ["If p, d or f levels of Sb form a band edge, spin–orbit coupling mixes them, which can brighten a weak or forbidden transition, though not one that parity forbids.", "The onsets share the error of HSE06's gap. In our tests on 150 semiconductors to which it gave 1 to 4 eV, HSE06 missed the measured gap by 0.3 eV on average, and was up to about 1 eV too narrow in ionic ones.", "The remaining notes are on the crystal's structure and ground state.", "The gap in r²SCAN+rVV10 is typically 20 to 30% too narrow, by our tests.", "With spin–orbit coupling a gap in r²SCAN+rVV10 is usually too narrow, so it needn't be nearer the real one than the gap without."], "caution": "Some of these results are doubtful; see the notes after them.", "values": {"refractive_index_at_long_wavelengths": 2.53, "electronic_permittivity": 6.41, "refractive_index_at_589_nm": 3.25, "refractive_index_at_589_nm_by_polarisation": {"across c": 3.28, "along c": 3.19}, "birefringence_at_long_wavelengths": 0.026, "birefringence_at_589_nm": 0.093, "abbe_number": null, "onset_of_direct_absorption_at_1_per_μm_eV": 1.93, "onset_above_band_gap_eV": 0.25, "onset_of_direct_absorption_at_10_per_μm_eV": 2.3, "direct_absorption_at_589_nm_per_μm": 7.4, "efficiency_of_an_ideal_solar_cell_0.5_μm_thick_by_direct_absorption_percent": 20.9}, "structure": {"origin_choice": 2, "cell": {"a": 5.906, "c": 8.869}, "sites": [["Cs", "2c", 0.25, 0.25, 0.3713], ["Ba", "2a", 0.75, 0.25, 0], ["Sb", "2c", 0.25, 0.25, 0.795]], "relaxed_in": "r²SCAN+rVV10", "starting_structure": "a calculated one from the Open Quantum Materials Database"}, "ground_state": {"method": "r²SCAN+rVV10", "program": "dft", "energy_above_hull_meV_per_atom": 50, "magnetic_order": "none"}, "notes_on_the_results": {"notes": ["Every transition is moved up by 0.21 eV, which makes the least direct gap 1.68 eV, as in HSE06. That is also its band gap.", "The transition across r²SCAN+rVV10's least direct gap, at Γ, is forbidden or nearly so: its Kane energy 2|p|²/m is under 0.01 eV. The first transition at that point whose mean Kane energy is 1 eV or more lies 0.30 eV higher.", "The polarisations' onsets lie close together: their spread, from where one reaches 1 per μm to where all do, is 0.03 eV.", "Up to 9 eV, the mean ε₂, smoothed by 0.1 eV, has peaks of 11 at 3.2 eV and 3.2 at 5.8 eV.", "Light of 589 nm lies above the direct gap, so the index there is the real part of a complex one, which we haven't tested and which can change fast with the wavelength. The mean index rises by 0.3593 from 656 to 486 nm, for an Abbe number of 6.3, which doesn't count, since the crystal absorbs at or near those wavelengths.", "Sunlight (AM1.5G) offers 23.2 mA/cm² above the band gap of 1.68 eV, of which a film 500 nm thick on a mirror, with no reflection at its front, absorbs 16.6. With only the radiative loss of a perfect absorber with that gap, a film's efficiency would be 20.9%.", "Spin–orbit coupling, which is left out, narrows the least direct gap by 0.13 eV, and may move the onsets by as much.", "The remaining notes are on the crystal's structure and ground state.", "The crystal lies 50 meV per atom above another structure of this formula, one from OQMD in space group Pnma."]}, "run_times": {"this_property": ["HSE06 single point with band energies (6 atoms, 75 k-points, bands at 5 k-points): 12 s on 16 vCPUs (AMD EPYC).", "r²SCAN+rVV10 single point with independent-particle optics (6 atoms, 64 k-points, 95 bands, k·p interpolation between the k-points): 62 s on 4 vCPUs (Intel Xeon).", "r²SCAN+rVV10 single point with independent-particle optics (6 atoms, 64 k-points, 1 k-point for the optics, 23 empty bands): 24 s on 4 vCPUs (Intel Xeon).", "Together these used 8.9 vCPU-minutes."]}}